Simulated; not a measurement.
{"formula": "Hf2Zr4Al3N3", "space_group": "C2/c", "property": "relaxed structure and formation energy", "method": {"name": "r²SCAN", "program": "dft", "known_error": "On compounds other than oxides and halides in our tests, it missed measured formation enthalpies by 0.06 eV per atom and volumes by 1.6% on average. Its competing phases and elements may have used any of our builds. Put on one zero, their energies agreed within 0.13 meV per atom in nine of ten, but about one magnetic run in fifty ended in another state."}, "notes": ["A learned potential took the relaxation's first steps, and DFT finished it. No distortion of lower symmetry was looked for, except any that an order of spins or orbitals brings, so the crystal may be unstable against one.", "The values with spin–orbit coupling rest on a further run, with no atom moved. All the others leave it out.", "The hull is built from a list of measured and predicted phases of these elements, in the same method. Most of those were relaxed by a learned potential and then loosely by DFT, which in a few left the potential's cell as it was.", "In our tests the cohesive energies of 22 transition metals missed by 0.4 eV per atom on average, and a compound carries its elements' errors in proportion.", "The states at the Fermi level are averaged over about 0.1 eV.", "A label such as Zr1 counts that element's sites, in the structure's order.", "The formation energy is relative to hcp Hf, ω-Zr (lower in r²SCAN than its usual form), fcc Al and N₂ molecules.", "Our list of phases has no other structure of this formula, so none was compared."], "values": {"formation_energy_eV_per_atom": -1.194, "energy_above_hull_meV_per_atom": 64, "cohesive_energy_eV_per_atom": 6.25, "band_gap_eV": 0.0, "states_at_fermi_level_per_eV_per_atom": 0.35, "unenhanced_sommerfeld_coefficient_mJ_per_K2_per_mol_of_atoms": 0.83, "density_g_per_cm3": 7.25, "volume_Å3_per_atom": 16.13, "magnetic_order": "none", "formation_energy_with_spin_orbit_eV_per_atom": -1.195, "band_gap_with_spin_orbit_eV": 0.0, "states_at_fermi_level_with_spin_orbit_per_eV_per_atom": 0.35, "dimensions_of_bonding": 3, "is_polar": false, "nearest_neighbours_Å": {"Hf–N": 2.22, "Zr–N": 2.27, "Hf–Al": 2.94}, "neighbours": {"Hf": "3 N (2 at 2.22 and 1 at 2.23 Å), 3 Al (2 at 2.94 and 1 at 2.95 Å), 1 Hf at 3.11 Å and 8 Zr at 3.15 to 3.24 Å", "Zr1 and Zr2": "3 N at 2.27 to 2.28 Å, 3 Al at 2.97 to 2.98 Å, 4 Hf at 3.15 to 3.24 Å and 5 Zr at 3.19 to 3.24 Å", "Al1 and Al2": "2 Hf at 2.94 to 2.95 Å, 4 Zr at 2.97 to 2.98 Å and 6 Al at 3.08 to 3.30 Å [anticuboctahedron]", "N1": "2 Hf at 2.23 Å and 4 Zr at 2.27 Å [NHf₂Zr₄ octahedron]", "N2": "2 Hf at 2.22 Å and 4 Zr (2 at 2.27 and 2 at 2.28 Å) [NHf₂Zr₄ octahedron]"}, "lowest_mixture_of_other_formulas": [{"formula": "HfZrN2", "space_group": "P6_3/mmc", "share_of_atoms": 0.333, "formation_energy_eV_per_atom": -1.97, "structure_is_from": "Alexandria"}, {"formula": "Zr3AlN", "space_group": "Cmcm", "share_of_atoms": 0.278, "formation_energy_eV_per_atom": -1.095, "structure_is_from": "the Materials Project"}, {"formula": "ZrAl2", "space_group": "P6_3/mmc", "share_of_atoms": 0.25, "formation_energy_eV_per_atom": -0.607, "structure_is_from": "the Materials Project"}, {"formula": "Hf3AlN", "space_group": "Cmcm", "share_of_atoms": 0.139, "formation_energy_eV_per_atom": -1.051, "structure_is_from": "the Materials Project"}], "energy_above_that_mixture_meV_per_atom": 64}, "structure": {"cell": {"a": 9.67, "b": 5.584, "c": 14.701, "beta": 102.68}, "sites": [["Hf", "8f", 0.0554, 0.0842, 0.9135], ["Zr", "8f", 0.1136, 0.4184, 0.0906], ["Zr", "8f", 0.2189, 0.4158, 0.4094], ["Al", "4e", 0, 0.5984, 0.25], ["Al", "8f", 0.1591, 0.0759, 0.2496], ["N", "4c", 0.25, 0.25, 0], ["N", "8f", 0.0818, 0.2455, 0.5]], "relaxed_in": "r²SCAN", "before_relaxation": {"source": "a calculated one from the Open Quantum Materials Database", "space_group": "C2/c", "cell": {"a": 9.702, "b": 5.603, "c": 14.689, "beta": 102.73}, "sites": [["Hf", "8f", 0.0556, 0.0843, 0.9136], ["Zr", "8f", 0.1137, 0.4188, 0.0908], ["Zr", "8f", 0.2186, 0.4156, 0.4091], ["Al", "4e", 0, 0.5973, 0.25], ["Al", "8f", 0.1598, 0.0769, 0.2494], ["N", "4c", 0.25, 0.25, 0], ["N", "8f", 0.0812, 0.2439, 0.5]]}}, "notes_on_the_results": {"notes": ["Through its 3 N, Hf shares edges with 1 Hf and 2 Zr, and corners with 1 Hf (Hf–N–Hf 180°) and 8 Zr. Through its 3 N, each Zr shares edges with 1 Hf and 2 Zr, and corners with 4 Hf and 5 Zr (Zr–N–Zr 90 to 180°). That count leaves out Al.", "No lower state came from starting with parallel or opposed spins."]}, "run_times": {"relaxation_and_ground_state": ["The learned potential PET-MAD, first guess at the structure, which DFT may not use (24 atoms): 10 s on 4 vCPUs (Intel Xeon).", "r²SCAN single point, 13 runs: from 11 s (24 atoms, 96 k-points, light settings) to 43 s (24 atoms, 90 k-points, spin-polarised, light settings) on 16 vCPUs (Intel Xeon), summing to 5.7 min.", "r²SCAN relaxation, 2 runs (24 atoms): 32 s (120 k-points, 5 steps) and 49 s (243 k-points, 4 steps) on 16 vCPUs (Intel Xeon).", "r²SCAN single point with band energies (24 atoms, 120 k-points, bands at 164 k-points): 53 s on 16 vCPUs (Intel Xeon).", "r²SCAN single point with density of states (24 atoms, 54 k-points, 432-point k-mesh for the density of states): 39 s on 16 vCPUs (Intel Xeon).", "r²SCAN+SOC single point with density of states (24 atoms, 54 k-points, 432-point k-mesh for the density of states): 2.3 min on 16 vCPUs (Intel Xeon).", "Together these used 2.9 vCPU-hours."]}}